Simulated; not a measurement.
{"formula": "MoNi2Pt2", "space_group": "C2/m", "property": "relaxed structure and formation energy", "method": {"name": "r²SCAN", "program": "dft", "known_error": "On alloys and other crystals with few anions or none in our tests, it missed measured formation enthalpies by 0.05 eV per atom and volumes by 1.5% on average. Its competing phases and elements may have used any of our builds. Put on one zero, their energies agreed within 0.13 meV per atom in nine of ten, but about one magnetic run in fifty ended in another state."}, "notes": ["A learned potential took the relaxation's first steps, and DFT finished it. No distortion of lower symmetry was looked for, except any that an order of spins or orbitals brings, so the crystal may be unstable against one.", "The values with spin–orbit coupling rest on a further run, with no atom moved. All the others leave it out.", "The hull is built from a list of measured and predicted phases of these elements, in the same method. Most of those were relaxed by a learned potential and then loosely by DFT, which in a few left the potential's cell as it was.", "In our tests the cohesive energies of 22 transition metals missed by 0.4 eV per atom on average, and a compound carries its elements' errors in proportion.", "The states at the Fermi level are averaged over about 0.1 eV.", "The formation energy is relative to bcc Mo, ferromagnetic fcc Ni and fcc Pt.", "Our list of phases has no other structure of this formula, so none was compared."], "structure": {"cell": {"a": 8.289, "b": 3.737, "c": 5.952, "beta": 133.5}, "sites": [["Mo", "2a", 0, 0, 0], ["Ni", "4i", 0.3903, 0, 0.1855], ["Pt", "4i", 0.2051, 0, 0.6136]], "relaxed_in": "r²SCAN", "before_relaxation": {"source": "a calculated one from the Alexandria database", "space_group": "C2/m", "cell": {"a": 8.368, "b": 3.782, "c": 6.001, "beta": 133.57}, "sites": [["Mo", "2a", 0, 0, 0], ["Ni", "4i", 0.391, 0, 0.1866], ["Pt", "4i", 0.2053, 0, 0.6136]]}}, "values": {"formation_energy_eV_per_atom": -0.202, "energy_above_hull_meV_per_atom": 30, "cohesive_energy_eV_per_atom": 5.46, "band_gap_eV": 0.0, "states_at_fermi_level_per_eV_per_atom": 0.79, "unenhanced_sommerfeld_coefficient_mJ_per_K2_per_mol_of_atoms": 1.85, "density_g_per_cm3": 14.99, "volume_Å3_per_atom": 13.37, "magnetic_order": "none", "formation_energy_with_spin_orbit_eV_per_atom": -0.2, "band_gap_with_spin_orbit_eV": 0.0, "states_at_fermi_level_with_spin_orbit_per_eV_per_atom": 0.78, "dimensions_of_bonding": 3, "is_polar": false, "nearest_neighbours_Å": {"Ni–Ni": 2.59, "Mo–Ni": 2.6, "Ni–Pt": 2.6}, "neighbours": {"Mo": "6 Ni (2 at 2.60 and 4 at 2.63 Å) and 6 Pt (4 at 2.65 and 2 at 2.77 Å) [cuboctahedron]", "Ni": "3 Ni (2 at 2.59 and 1 at 2.82 Å), 6 Pt at 2.60 to 2.76 Å and 3 Mo (1 at 2.60 and 2 at 2.63 Å) [cuboctahedron]", "Pt": "6 Ni at 2.60 to 2.76 Å, 3 Mo (2 at 2.65 and 1 at 2.77 Å) and 3 Pt (1 at 2.66 and 2 at 2.69 Å) [cuboctahedron]"}, "shortest_distances_of_other_pairs_Å": {"Mo–Mo": 3.74}, "lowest_mixture_of_other_formulas": [{"formula": "MoPt2", "space_group": "Immm", "share_of_atoms": 0.6, "formation_energy_eV_per_atom": -0.387, "structure_is_from": "the Materials Project"}, {"formula": "Ni", "share_of_atoms": 0.4}], "energy_above_that_mixture_meV_per_atom": 30}, "notes_on_the_results": {"notes": ["No lower state came from starting with parallel or opposed spins."]}, "run_times": {"relaxation_and_ground_state": ["The learned potential PET-OMat, first guess at the structure, which DFT may not use (5 atoms): 8 s on 4 vCPUs (AMD EPYC).", "r²SCAN single point, 12 runs (5 atoms): from 9 s (144 k-points, spin-polarised) to 33 s (768 k-points, spin-polarised, light settings) on 4 vCPUs (AMD EPYC), summing to 4.0 min.", "r²SCAN single point, 4 runs (10 atoms, 384 k-points, spin-polarised, light settings): 14 to 19 s each on 16 vCPUs (AMD EPYC), summing to 63 s.", "r²SCAN relaxation (5 atoms, 600 k-points, 6 steps): 10 s on 16 vCPUs (AMD EPYC).", "r²SCAN single point with band energies (5 atoms, 768 k-points, bands at 814 k-points): 11 s on 16 vCPUs (AMD EPYC).", "r²SCAN single point with density of states (5 atoms, 300 k-points, 2,400-point k-mesh for the density of states): 9 s on 16 vCPUs (AMD EPYC).", "r²SCAN+SOC single point with density of states (5 atoms, 300 k-points, 2,400-point k-mesh for the density of states): 29 s on 16 vCPUs (AMD EPYC).", "Together these used 49 vCPU-minutes."]}}